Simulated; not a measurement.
{"formula": "Sr3IrIn3", "space_group": "C2/m", "property": "electric field gradients and quadrupole couplings", "method": {"name": "r²SCAN", "program": "dft", "known_error": "These runs use's own PAW data, which differ from the ground state's."}, "notes": ["The gradients are for atoms at rest. Vzz is the tensor's principal value of largest size. A coupling is the size of eQVzz/h, for the isotope's tabulated quadrupole moment Q (Stone, IAEA, INDC(NDS)-0833, 2021). A site's number counts its element's sites in the structure's order.", "Spin–orbit coupling is left out, which can move the gradients at and beside Ir and In. In our tests it moved some heavy elements' by next to nothing, and Bi's in Bi₂Se₃ by over half."], "caution": "Some of these results are doubtful; see the notes after them.", "values": {"sites": {"Sr1": {"Vzz_1e21_V_per_m2": 4.51, "asymmetry": 0.56, "isotope": "87Sr", "quadrupole_coupling_size_MHz": 33.2, "highest_NQR_line_MHz": 5.4}, "Sr2": {"Vzz_1e21_V_per_m2": -1.46, "asymmetry": 0.87, "isotope": "87Sr", "quadrupole_coupling_size_MHz": 10.8, "highest_NQR_line_MHz": 1.68}, "Sr3": {"Vzz_1e21_V_per_m2": -2.73, "asymmetry": 0.76, "isotope": "87Sr", "quadrupole_coupling_size_MHz": 20.1, "highest_NQR_line_MHz": 3.2}, "Ir": {"Vzz_1e21_V_per_m2": -15.4, "asymmetry": 0.12, "Vzz_axis": "towards a neighbouring In", "isotope": "191Ir", "quadrupole_coupling_size_MHz": 304, "highest_NQR_line_MHz": 152}, "In1": {"Vzz_1e21_V_per_m2": 8.01, "asymmetry": 0.77, "isotope": "115In", "quadrupole_coupling_size_MHz": 150, "highest_NQR_line_MHz": 23.7}, "In2": {"Vzz_1e21_V_per_m2": 12.0, "asymmetry": 0.46, "isotope": "115In", "quadrupole_coupling_size_MHz": 225, "highest_NQR_line_MHz": 36.8}, "In3": {"Vzz_1e21_V_per_m2": 16.6, "asymmetry": 0.98, "isotope": "115In", "quadrupole_coupling_size_MHz": 310, "highest_NQR_line_MHz": 47.3}}}, "structure": {"cell": {"a": 12.345, "b": 4.352, "c": 16.804, "beta": 107.39}, "sites": [["Sr", "4i", 0.0173, 0, 0.3899], ["Sr", "4i", 0.1147, 0, 0.9194], ["Sr", "4i", 0.245, 0, 0.2483], ["Ir", "4i", 0.287, 0, 0.6208], ["In", "4i", 0.32, 0, 0.4622], ["In", "4i", 0.3952, 0, 0.9209], ["In", "4i", 0.4692, 0, 0.7619]], "relaxed_in": "r²SCAN", "starting_structure": "a calculated one from the Alexandria database"}, "ground_state": {"method": "r²SCAN", "program": "dft", "energy_above_hull_meV_per_atom": 37, "magnetic_order": "none"}, "notes_on_the_results": {"notes": ["By Löwdin's projections in the DFT code, Ir's d orbitals hold 8.27 electrons, and dxy + dx²−y² − (dxz + dyz)/2 − dz² is +0.13, with z along the axis of Vzz. These counts move charge from anions to cations, so they compare only between sites with like neighbours, and to about 0.03 electron. A positive imbalance makes Vzz more positive, but uneven p orbitals, which aren't counted, often outweigh it.", "The gradient at Ir is less sure than the known error says.", "At Sr1, Sr2, Sr3, In1, In2 and In3, a coarser mesh of k-points may change the gradient by up to a quarter, or by 0.04 × 10²¹ V/m² where it is small.", "Where the asymmetry is near 1, Vzz's sign and axis say little."]}, "run_times": {"this_property": ["r²SCAN single point with electric field gradients (14 atoms, 480 k-points): 34 s on 16 vCPUs (Intel Xeon).", "r²SCAN single point with electric field gradients on a coarser k-mesh as a check (14 atoms, 225 k-points): 88 s on 4 vCPUs (Intel Xeon).", "r²SCAN single point (14 atoms, 225 k-points): 34 s on 16 vCPUs (Intel Xeon).", "Together these used 24 vCPU-minutes."]}}